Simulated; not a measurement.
{"formula": "Sr3Al11", "space_group": "Immm", "property": "electric field gradients and quadrupole couplings", "method": {"name": "r²SCAN", "program": "dft", "known_error": "In our tests on 74 crystals, 83 quadrupole couplings of various elements lay typically 10% from the measured ones, and within 25% four times in five, though small ones can be far off."}, "notes": ["The gradients are for atoms at rest. Vzz is the tensor's principal value of largest size. A coupling is the size of eQVzz/h, for the isotope's tabulated quadrupole moment Q (Stone, IAEA, INDC(NDS)-0833, 2021). A site's number counts its element's sites in the structure's order."], "caution": "Some of these results are doubtful; see the notes after them.", "values": {"sites": {"Sr1": {"Vzz_1e21_V_per_m2": -1.3, "asymmetry": 0.69, "isotope": "87Sr", "quadrupole_coupling_size_MHz": 9.58, "highest_NQR_line_MHz": 1.53}, "Sr2": {"Vzz_1e21_V_per_m2": 1.44, "asymmetry": 0.59, "isotope": "87Sr", "quadrupole_coupling_size_MHz": 10.6, "highest_NQR_line_MHz": 1.72}, "Al1": {"Vzz_1e21_V_per_m2": -1.33, "asymmetry": 0.3, "Vzz_axis": "along c", "isotope": "27Al", "quadrupole_coupling_size_MHz": 4.7, "highest_NQR_line_MHz": 1.39}, "Al2": {"Vzz_1e21_V_per_m2": 1.08, "asymmetry": 0.59, "Vzz_axis": "along a", "isotope": "27Al", "quadrupole_coupling_size_MHz": 3.83, "highest_NQR_line_MHz": 1.08}, "Al3": {"Vzz_1e21_V_per_m2": 1.59, "asymmetry": 0.81, "Vzz_axis": "at 78° to its shortest bond (to Al)", "isotope": "27Al", "quadrupole_coupling_size_MHz": 5.63, "highest_NQR_line_MHz": 1.54}, "Al4": {"Vzz_1e21_V_per_m2": -0.35, "asymmetry": 0.7, "Vzz_axis": "along a", "isotope": "27Al", "quadrupole_coupling_size_MHz": 1.24, "highest_NQR_line_MHz": 0.344}}}, "structure": {"cell": {"a": 4.488, "b": 10.275, "c": 13.217}, "sites": [["Sr", "2a", 0, 0, 0], ["Sr", "4i", 0, 0, 0.3108], ["Al", "2d", 0.5, 0, 0.5], ["Al", "4h", 0, 0.2093, 0.5], ["Al", "8l", 0, 0.2757, 0.1397], ["Al", "8l", 0, 0.3676, 0.3385]], "relaxed_in": "r²SCAN", "starting_structure": "a calculated one from the Open Quantum Materials Database"}, "ground_state": {"method": "r²SCAN", "program": "dft", "energy_above_hull_meV_per_atom": 66, "magnetic_order": "none"}, "notes_on_the_results": {"notes": ["At Al4, a coarser mesh of k-points changes the gradient by 6%.", "By Löwdin's projections, Al1's p orbital along the axis of Vzz holds 0.72 electrons, and the two across it 0.63 each on average; Al2's p orbital along the axis of Vzz holds 0.66 electrons, and the two across it 0.72 each on average; Al3's p orbital along the axis of Vzz holds 0.63 electrons, and the two across it 0.73 each on average. These counts move charge from anions to cations, so they compare only between sites with like neighbours, and to about 0.03 electron. In our tests an imbalance of under 0.2 electron followed the gradient poorly.", "At Sr1 and Sr2, a coarser mesh of k-points may change the gradient by up to a quarter, or by 0.04 × 10²¹ V/m² where it is small.", "Where the asymmetry is near 1, Vzz's sign and axis say little."]}, "run_times": {"this_property": ["r²SCAN single point with electric field gradients, 2 runs (14 atoms): 6 s (288 k-points) and 7 s (675 k-points) on 16 vCPUs (AMD EPYC).", "r²SCAN single point (14 atoms, 288 k-points): 8 s on 16 vCPUs (AMD EPYC).", "Together these used 5.6 vCPU-minutes."]}}